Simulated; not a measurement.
{"formula": "Mg2CoSn2", "space_group": "P2_1/m", "property": "Bader charges", "method": {"name": "r²SCAN, with Bader's analysis of the density", "program": "our DFT code", "known_error": "In our tests on over 100 crystals, our DFT code's and VASP's mean charges of an element differed by 0.01 e in the median, and by about 0.3 e at most, in perchlorates, where our DFT code's match a calculation with all the electrons."}, "notes": ["Sites are numbered by element in the order of the structure's list, and are given only where an element's atoms differ by 0.05 e or more.", "A Bader charge is not an oxidation state: in a salt it's usually smaller, and in an alloy it also counts how the atoms share the space.", "Our own script averages the atoms' charges, and gives any maximum of the density on a bond between two like atoms of a non-metal or metalloid to those atoms.", "Electrons between the atoms, as in an electride, count as an atom's unless the density has a maximum there.", "The values leave out spin–orbit coupling.", "The remaining notes are on the crystal's structure and ground state.", "r²SCAN puts the magnetic metals Cr, Fe and Co too low in energy beside many of their compounds, so one that has been made can seem unstable, most of all where that element is among its competing phases. r²SCAN puts grey tin, the reference for Sn, about 0.1 eV per atom too far below white tin, the metal (against the real difference in Mehl et al., arXiv:2010.07168). So a metal's formation energy can be about 0.1 eV too high for each Sn atom, as our fit to measured intermetallics also finds, with a wide scatter. That changes its energy above the hull only where elemental Sn is a competing phase."], "caution": "The crystal's structure or ground state is in some doubt; see the notes after the results.", "structure": {"cell": {"a": 5.935, "b": 4.239, "c": 8.404, "beta": 95.86}, "sites": [["Mg", "2e", 0.1417, 0.25, 0.1275], ["Mg", "2e", 0.2511, 0.25, 0.6401], ["Co", "2e", 0.4775, 0.25, 0.3775], ["Sn", "2e", 0.6334, 0.25, 0.1049], ["Sn", "2e", 0.7576, 0.25, 0.6248]], "relaxed_in": "r²SCAN", "starting_structure": "a guess, made by putting other elements into a known structure and scaling its cell"}, "values": {"mean_charges_e": {"Mg": 1.51, "Co": -0.98, "Sn": -1.02}, "charges_of_unlike_sites_e": {"Sn1": -1.15, "Sn2": -0.9}, "mean_basin_volumes_Å3": {"Mg": 7.5, "Co": 18.5, "Sn": 35.8}}, "ground_state": {"method": "r²SCAN", "program": "our DFT code", "energy_above_hull_meV_per_atom": 110, "magnetic_order": "antiferromagnetic"}, "notes_on_the_results": {"notes": ["The remaining notes are on the crystal's structure and ground state.", "The crystal's relaxation began in space group C2/m with 10 atoms in the primitive cell, and didn't keep that symmetry.", "DFT often gives a metal weak moments that the real one lacks, so this one's may not be real.", "Against the structure on which the magnetic orders were first compared, the lowest one's relaxation strains the crystal by up to 27.2% and shifts atoms by up to 0.81 Å."]}, "run_times": {"this_property": ["Our DFT code, r²SCAN single point with Bader charges (20 atoms, 240 k-points, spin-polarised): 2.7 min on 16 vCPUs (AMD EPYC)."]}}